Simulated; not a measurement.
{"formula": "Rb2NaVBr6", "space_group": "Fm-3m", "property": "orbital make-up of the electronic states", "method": {"name": "r²SCAN+U+rVV10 (U = 1 eV on V), with Löwdin's projections of the states", "program": "our DFT code", "known_error": "In our tests on eleven compounds of Cr to Ni, VASP's U, which acts on other orbitals than our DFT code's, gave the d states 1 to 9 points more of the valence edge, in one made the lowest empty state another band's, and moved the d states' centre up by up to 0.4 eV and the anion's p down by up to 0.6 in the five where those were compared, while another choice of orbitals often changes a share by 10 to 60% of itself."}, "notes": ["Our DFT code projects the states on free atoms' orbitals, made orthogonal by Löwdin's method, and our own script averages over energy, so counts and shares are approximate.", "A shell's centre is the mean energy of the middle 80% of its filled states, over all its element's atoms, and its marks are the means around their 10% and 90% points. Its count includes its share of the bonds, so a formally empty shell has one too.", "Energies are from the valence-band top, and states are counted down to −17 eV. A shell may have gaps between its marks, so its centre is a mean and needn't be a level. Weight in a distant band can pull a mark far out, and the centre too.", "The U lowers the filled states of the shell that it acts on and raises the empty ones, so these figures depend on its size.", "The shares of the highest filled and the lowest empty state are means over any states that are degenerate with them. Those within 0.3 eV can differ, since a flatter band nearby can outweigh that state.", "The rest of the states lies in shells that aren't named, such as most elements' outer s, or in no orbital, as between the atoms. Most metals' empty p shells aren't projected on, so their neighbours' counts and shares take in part of that weight.", "These states are calculated without spin–orbit coupling, which would split Br 4p and Rb 4p.", "The remaining notes are on the crystal's structure and ground state.", "In our tests on five chlorides and bromides, the gap in r²SCAN with a U was up to 1.5 eV too narrow.", "r²SCAN+U+rVV10 can choose the wrong magnetic order, or give one to a crystal that really has none."], "caution": "The crystal's structure or ground state is in some doubt; see the notes after the results.", "values": {"filled_shells": {"Rb 4p": {"electrons_per_atom": 6.0, "centre_eV": -9.63, "lower_mark_eV": -9.7, "upper_mark_eV": -9.6}, "V 3d": {"electrons_per_atom": 3.4, "centre_eV": -1.73, "lower_mark_eV": -3.5, "upper_mark_eV": -0.1}, "Br 4p": {"electrons_per_atom": 5.6, "centre_eV": -1.69, "lower_mark_eV": -3.1, "upper_mark_eV": -0.5}}, "shares_within_0.3_eV_of_the_valence_band_top_percent": {"Br 4p": 54, "V 3d": 45, "the rest": 1}, "shares_within_0.3_eV_of_the_conduction_band_bottom_percent": {"V 3d": 85, "Br 4p": 13, "the rest": 2}, "shares_of_the_highest_filled_state_percent": {"V 3d": 57, "Br 4p": 43, "the rest": 1}, "shares_of_the_lowest_empty_state_percent": {"V 3d": 88, "Br 4p": 11, "the rest": 2}, "other_spins_edge_below_the_valence_band_top_eV": 0.18, "other_spins_edge_above_the_conduction_band_bottom_eV": 1.22, "top_and_bottom_have_opposite_spins": false}, "structure": {"cell": {"a": 10.711}, "sites": [["Rb", "8c", 0.25, 0.25, 0.25], ["Na", "4a", 0, 0, 0], ["V", "4b", 0.5, 0.5, 0.5], ["Br", "24e", 0.2629, 0, 0]], "relaxed_in": "r²SCAN+U+rVV10 (U = 1 eV on V)", "starting_structure": "a calculated one from the Alexandria database"}, "ground_state": {"method": "r²SCAN+U+rVV10", "program": "our DFT code", "energy_above_hull_meV_per_atom": 15, "magnetic_order": "ferromagnetic", "kind_of_order_is_decided_in_this_method": false}, "notes_on_the_results": {"notes": ["The highest energy at which Rb 4p holds most of the states is −9.60 eV, and the next band begins 5.25 eV above that.", "The remaining notes are on the crystal's structure and ground state.", "The magnetic order is undecided, since the lowest states are too close to rank with confidence. The spins lie 7.6 Å or more apart and hardly couple, so they would be paramagnetic at all but the lowest temperatures.", "The gap depends on the order: in r²SCAN+U+rVV10 and on the same k-points, another state, with opposed spins and no net moment, has a gap that is 0.15 eV wider.", "The electrons with a U may settle in several states, and this is the lowest that a search found in this cell."]}, "run_times": {"this_property": ["Our DFT code, r²SCAN+U+rVV10 single point with density of states (10 atoms, 4×4×4 k-mesh, 9×9×9 k-mesh for the density of states, spin-polarised): 28 s on 16 vCPUs (Intel Xeon)."]}}